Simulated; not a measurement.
{"material": "A free film of wurtzite (P6₃mc) ZnO with (0001) faces, 3 layers of cations thick, in a 2×2 cell, at its crystal's own lattice, with 2 × (F⁻ added on the polarisation's positive face and H⁺ added on its negative one) in the cell", "series": ["A free film of wurtzite (P6₃mc) ZnO with (0001) faces, 3 layers of cations thick, in a 2×2 cell, at its crystal's own lattice. What changes is what cancels the polarisation's bound charge.", "A free film of wurtzite (P6₃mc) ZnO with (0001) faces, in a 2×2 cell, at its crystal's own lattice, with 2 × (F⁻ added on the polarisation's positive face and H⁺ added on its negative one) in the cell. What changes is the thickness."], "method": "Plane-wave PAW DFT in VASP 6.6.1, with static nuclei and a 600 eV cutoff, on a neutral periodic film of Zn12O12F2H2 with 14 Å of vacuum and a dipole correction. It was cut from the crystal's r²SCAN+rVV10 structure (indexed on a cell of 3.231, 3.231 and 5.200 Å at 90.0°, 90.0° and 120.0°), with a face of 6.461 × 6.461 Å at 60.0°. Energies are on a 3×3 k-mesh. Levels are on a 3×3 one with Γ, which can miss a band's edge, and so are HSE06's energies, as differences from r²SCAN+rVV10's. One-shot HSE06 is HSE06's energy and levels on r²SCAN+rVV10's orbitals, without self-consistency. There is no vibrational energy, substrate or electrode. The learned potential PET-MAD, with an electrostatic term of ours, relaxed 798 arrangements of a face on 1 cut of the crystal, with the inside held, and then 12 whole films. With its steps, r²SCAN+rVV10 relaxed 1 structure. No larger cell was searched, and no other phase unless the film fell into it. Its cations were cut only as they can be in the face's smallest cell. Every atom was free, with no symmetry. The other functionals' values are single points on that structure and on its crystal's. By our own marks, a film keeps its phase if at most a twentieth of its middle layers' bonds break, as few are new, and as vectors they lie within 0.28 Å of the crystal's on average. A bond that moves by over 1.2 Å counts as broken.", "known_errors": ["We have no measured energy for this sort of ending.", "The crystals' ionisation energies in HSE06, one-shot or self-consistent, against 9 from photoemission on oxides and GaN: 7% off on average (our mark is 10%), and 3 are too large in size; the changes between them are 71% off (mark 50%), and 24 of 27 go the right way. This missed our marks.", "A search with twice the effort, from another seed, found a lower form, by over 0.02 J/m², in 3 of 34 films with an ending or moved ions that keep their phase. The largest gain was 0.09 J/m², or 8% of their mean surface energy.", "The records give the forms so found, but a film with no such start may have missed as much.", "With hydrogen on the faces, the levels depend on which of several nearly tied arrangements is lowest. In 33 of our first 94 watered films with several forms, those within 0.1 eV of each other differed by over 0.5 eV in the vacuum's step, and by up to 1.9 eV, or 30% of an ionisation energy.", "In PBEsol, Quantum ESPRESSO's energies for each area differ from VASP's by 1.1% on average, in 82 of our bare films.", "On average over the 27 of our bare ZnO films that had both, one-shot HSE06 differs from self-consistent HSE06 by 0.4% in the energy for each area, +0.32 eV (+5.0%) in the ionisation energy and +0.09 eV (+3.4%) in the gap."], "doubts": ["Some of these results are doubtful; see the notes after them."], "thickness_at_the_crystal's_density_nm": 0.78, "r²SCAN+rVV10_phase": "Of the 32 bonds that its middle has as cut, it has broken 0, and it has made 0 new. As vectors they lie 0.15 Å from the crystal's. The coordination there is 4.0. So it keeps its phase.", "energies": {"about": "The film's energy over that of its crystal and the gases, for the area of its two faces, so it's their mean. The cell takes up 2 HF, as free molecules at 0 K.", "surface_energy_J_per_m2": {"r²SCAN+rVV10": 0.448, "r²SCAN": 0.316, "PBEsol": 0.324, "LDA": 0.362, "one-shot HSE06": 0.269, "HSE06": 0.269, "spread_as_percent_of_the_main_value": 40}, "the_compound's_usual_phase": "wurtzite (P6₃mc)", "the_film's_energy_over_that_phase's_crystal_and_the_gases_meV_per_cation": {"r²SCAN+rVV10": 168.5, "r²SCAN": 119.0, "PBEsol": 121.9, "LDA": 136.2, "one-shot HSE06": 101.0, "HSE06": 101.3}, "energy_of_the_change_from_the_bare_film_eV": {"for": "each pair of charges", "r²SCAN+rVV10": -1.666, "r²SCAN": -1.611, "PBEsol": -1.342, "LDA": -1.321, "one-shot HSE06": -1.456, "HSE06": -1.457, "methods_agree_on_the_sign": "yes"}}, "r²SCAN+rVV10_stress": {"about": "The film's stress beyond its crystal's, as the mean of its two faces. It's positive where a face would shrink, and x is along the cell's first axis.", "surface_stress_N_per_m": {"xx": 0.8, "yy": 0.71, "xy": -0.09}}, "r²SCAN+rVV10_polarisation": {"the_crystal's_bound_charge_by_formal_charges": "1.92 e on each face of the cell (85 μC/cm²), positive on the top", "opposite_charge_of_the_moved_ions_e": 2, "cations'_mean_shift_against_the_anions_along_x_y_and_the_normal_A": {"in_the_crystal": [0.0, 0.0, 0.624], "in_the_film's_middle": [0.002, -0.002, 0.639]}, "about_that_shift": "The film's is the crystal's, plus the mean change in each middle cation's offset from the centre of the 5 anions that are its nearest in the unstrained crystal.", "that_shift_in_the_middle_along_the_crystal's_as_percent_of_it": 102}, "levels_eV": {"the_top's_vacuum_over_the_bottom's": {"r²SCAN+rVV10": 1.77, "r²SCAN": 1.77, "PBEsol": 1.84, "LDA": 1.9, "HSE06": 1.72}, "about_the_edges": "Against the vacuum beside each face. The film's own edges are its last filled and first empty levels, wherever in the film they lie. The crystal's edges are those of the bulk, placed by the mean potential at the middle layers' cations, so they leave out surface states and confinement.", "the_film's_own_edges": {"r²SCAN+rVV10": {"top": {"ionisation_energy": 6.78, "electron_affinity": 5.02}, "bottom": {"ionisation_energy": 5.01, "electron_affinity": 3.25}, "gap": 1.76}, "one-shot HSE06": {"top": {"ionisation_energy": 7.85, "electron_affinity": 4.72}, "bottom": {"ionisation_energy": 6.08, "electron_affinity": 2.96}, "gap": 3.12}, "HSE06": {"top": {"ionisation_energy": 7.58, "electron_affinity": 4.55}, "bottom": {"ionisation_energy": 5.86, "electron_affinity": 2.83}, "gap": 3.03}}, "the_crystal's_edges": {"r²SCAN+rVV10": {"top": {"ionisation_energy": 6.76, "electron_affinity": 5.58}, "bottom": {"ionisation_energy": 4.99, "electron_affinity": 3.81}, "gap": 1.18}, "one-shot HSE06": {"top": {"ionisation_energy": 7.82, "electron_affinity": 5.24}, "bottom": {"ionisation_energy": 6.06, "electron_affinity": 3.47}, "gap": 2.58}, "HSE06": {"top": {"ionisation_energy": 7.58, "electron_affinity": 5.06}, "bottom": {"ionisation_energy": 5.86, "electron_affinity": 3.34}, "gap": 2.52}}, "a_triplet's_energy_over_this_state_in_r²SCAN+rVV10": "about 3.1. "}, "r²SCAN+rVV10_structure": {"about": "Coordinations are Hoppe's effective ones, with their weighted bond lengths. An anion's charge is Bader's, with its hydrogens'. A face's anions are those down to 1.2 Å under its outer layer of cations.", "space_group_within_0.05_A": "P1", "its_cut_leaves_two_like_faces": false, "the_crystal": {"coordination": 4.0, "bond_A": 1.969, "bader_charge_e": 1.27, "anions": ["8 O on 4 cations at 1.97 Å, -1.27 e"]}, "layers_of_cations_from_the_top": {"coordination": [4.3, 4.0, 3.8], "bond_A": [2.02, 1.975, 1.956], "bader_charge_e": [1.32, 1.27, 1.26]}, "spacings_between_them_A": [2.6, 2.608], "their_changes_from_the_crystal's_percent": [0.0, 0.3], "each_face's_anions_and_any_foreign_ones_inside": {"top": ["2 F on 3 cations at 2.14 Å, -0.77 e", "4 O on 4 cations at 1.98 Å, -1.25 e"], "bottom": ["2 O on 3 cations at 1.90 Å, -1.25 e", "2 OH on 3 cations at 2.05 Å, -0.65 e"]}, "cell_A": [[6.461, 0.0, 0.0], [3.231, 5.596, 0.0], [0.0, 0.0, 22.0]], "fractional_positions": {"F": "0.5152 0.0198 0.6822; 0.0176 0.5176 0.6821", "Zn": "0.6800 0.6809 0.6327; 0.1803 0.1807 0.6324; 0.6574 0.1608 0.6214; 0.1596 0.6590 0.6213; 0.8351 0.3311 0.5153; 0.3302 0.8339 0.5148; 0.8362 0.8334 0.5032; 0.3306 0.3354 0.5015; 0.6385 0.6762 0.3942; 0.1830 0.1523 0.3907; 0.6442 0.1800 0.3894; 0.1862 0.6602 0.3865", "O": "0.8299 0.3310 0.6064; 0.3308 0.8304 0.6062; 0.8358 0.8375 0.5908; 0.3356 0.3368 0.5897; 0.6647 0.6621 0.4820; 0.1611 0.1625 0.4815; 0.6728 0.1702 0.4774; 0.1693 0.6730 0.4771; 0.3236 0.3343 0.3635; 0.8276 0.8327 0.3623; 0.8313 0.3361 0.3616; 0.3312 0.8361 0.3592", "H": "0.8178 0.8302 0.3186; 0.8337 0.3425 0.3178"}}, "notes_on_the_results": {"doubts": ["The bare film leaves this phase, so the energy of the change from it includes that, and is only rough. "]}, "run_times": ["a crystal's r²SCAN+rVV10 relaxation in VASP, with steps from PET-MAD, 4 runs (2 to 4 atoms): 198 to 322 s each on 8 vCPUs (AMD EPYC).", "a search of the faces with the learned potential PET-MAD, 5 runs (6 to 28 atoms): 56 to 187 s each on 16 vCPUs (AMD EPYC, Intel Xeon).", "a film's r²SCAN+rVV10 relaxation in VASP, with steps from PET-MAD (28 atoms): 734 s on 16 vCPUs (Intel Xeon).", "relaxations with the learned potential PET-MAD, 2 runs (6 to 28 atoms): 28 to 37 s each on 8 vCPUs (AMD EPYC, Intel Xeon).", "a film's single points in VASP, in r²SCAN+rVV10, r²SCAN, PBEsol and the LDA, with Bader's charges by critic2 (28 atoms): 827 s on 16 vCPUs (Intel Xeon).", "a film's r²SCAN+rVV10 single point in VASP, as a triplet (28 atoms): 556 s on 16 vCPUs (Intel Xeon).", "a film's one-shot HSE06 single point in VASP, after one in r²SCAN+rVV10 (28 atoms): 417 s on 16 vCPUs (AMD EPYC).", "a film's HSE06 single point in VASP, after one in r²SCAN+rVV10 (28 atoms): 3,008 s on 32 vCPUs (AMD EPYC).", "a crystal's single points in VASP, in r²SCAN+rVV10, r²SCAN, PBEsol and the LDA, with Bader's charges by critic2 (16 atoms): 358 s on 16 vCPUs (Intel Xeon).", "a crystal's one-shot HSE06 single point in VASP, after one in r²SCAN+rVV10 (16 atoms): 521 s on 16 vCPUs (AMD EPYC).", "a crystal's HSE06 single point in VASP, after one in r²SCAN+rVV10, 3 runs (4 to 16 atoms): 1,230 to 3,818 s each on 32 vCPUs (AMD EPYC, Intel Xeon).", "a crystal's single points in VASP, in r²SCAN+rVV10, r²SCAN, PBEsol and the LDA, with Bader's charges by critic2, 2 runs (4 atoms): 164 to 258 s each on 8 vCPUs (AMD EPYC).", "a crystal's one-shot HSE06 single point in VASP, after one in r²SCAN+rVV10, 2 runs (4 atoms): 316 to 370 s each on 8 vCPUs (AMD EPYC).", "a film's r²SCAN+rVV10 relaxation in VASP, with steps from PET-MAD, 4 runs (6 atoms): 143 to 1,044 s each on 8 vCPUs (AMD EPYC, Intel Xeon).", "a film's single points in VASP, in r²SCAN+rVV10, r²SCAN, PBEsol and the LDA, with Bader's charges by critic2 (6 atoms): 260 s on 8 vCPUs (AMD EPYC).", "a film's one-shot HSE06 single point in VASP, after one in r²SCAN+rVV10 (6 atoms): 171 s on 8 vCPUs (Intel Xeon).", "a film's HSE06 single point in VASP, after one in r²SCAN+rVV10 (6 atoms): 807 s on 16 vCPUs (AMD EPYC).", "a crystal's r²SCAN+rVV10 relaxation in VASP, with steps from PET-MAD (8 atoms): 727 s on 16 vCPUs (AMD EPYC).", "a molecule's r²SCAN+rVV10 relaxation in VASP, and its single points in the other functionals (2 atoms): 496 s on 16 vCPUs (AMD EPYC)."]}